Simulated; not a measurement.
{"formula": "BaSrCu2Ge2", "space_group": "P-3m1", "property": "plasma frequency and Fermi velocity", "method": {"name": "r²SCAN", "program": "The DFT code and BoltzTraP2 26.3.1", "known_error": "In our tests on 28 metals, its plasma frequencies missed the measured ones by 13% in the median and were mostly too high, most of all in the magnets Fe and FeSn, at 1.7 and 2.6 times the measured."}, "notes": ["BoltzTraP2 interpolated the bands from 168 irreducible k-points. The sums over the Fermi surface are at 300 K, without spin–orbit coupling. The plasma frequency is Drude's, unscreened. All electrons are taken to have one mean free path λ, which isn't calculated. Correlations that make electrons heavier are left out."], "structure": {"cell": {"a": 4.22, "c": 9.58}, "sites": [["Ba", "1a", 0, 0, 0], ["Sr", "1b", 0, 0, 0.5], ["Cu", "2d", "1/3", "2/3", 0.2623], ["Ge", "2d", "1/3", "2/3", 0.7407]], "relaxed_in": "r²SCAN", "starting_structure": "a calculated one from the Alexandria database"}, "values": {"plasma_frequency_eV": 4.45, "rms_fermi_velocity_1e5_m_per_s": 4.56, "resistivity_times_mean_free_path_1e-16_ohm_m2": 14.2, "lowest_plasma_frequency_eV": 1.43, "highest_plasma_frequency_eV": 5.36, "resistivity_times_mean_free_path_along_best_axis_1e-16_ohm_m2": 10.2, "resistivity_times_mean_free_path_along_worst_axis_1e-16_ohm_m2": 64.9}, "ground_state": {"method": "r²SCAN", "program": "dft", "energy_above_hull_meV_per_atom": 46, "magnetic_order": "none"}, "notes_on_the_results": {"notes": ["The plasma frequency is 5.36 eV in the ab plane and 1.43 along c, with a root mean square of 4.45. On their own k-mesh, these sums have 0.90 states per eV and atom at the Fermi level.", "The resistivity times λ is 10.2 × 10⁻¹⁶ Ω m² in the ab plane and 64.9 along c, with a harmonic mean of 14.2."]}, "run_times": {"this_property": ["r²SCAN single point with band energies, 2 runs (6 atoms, 400 k-points): 16 s (bands at 168 k-points) and 17 s (bands at 68 k-points) on 4 vCPUs (AMD EPYC).", "r²SCAN single point with band energies (6 atoms, 400 k-points, bands at 320 k-points): 9 s on 16 vCPUs (AMD EPYC).", "BoltzTraP2, band interpolation and Boltzmann transport, 2 runs (6 atoms): 7 s (6 bands, 168 irreducible k-points) and 8 s (5 bands, 68 irreducible k-points) on 4 vCPUs (AMD EPYC).", "Together these used 5.6 vCPU-minutes."]}}